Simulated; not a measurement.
{"formula": "Sr2Pd3Al5", "space_group": "Ibam", "property": "electric field gradients and quadrupole couplings", "method": {"name": "r²SCAN", "program": "our DFT code", "known_error": "In our tests on 74 crystals, 83 quadrupole couplings of various elements lay typically 10% from the measured ones, and within 25% four times in five, though small ones can be far off."}, "notes": ["The gradients are for atoms at rest. Vzz is the tensor's principal value of largest size. A coupling is the size of eQVzz/h, for the isotope's tabulated quadrupole moment Q (Stone, IAEA, INDC(NDS)-0833, 2021). A site's number counts its element's sites in the structure's order."], "caution": "Some of these results are doubtful; see the notes after them.", "values": {"sites": {"Sr": {"Vzz_1e21_V_per_m2": 0.84, "asymmetry": 0.71, "isotope": "87Sr", "quadrupole_coupling_size_MHz": 6.16, "highest_NQR_line_MHz": 0.984}, "Pd1": {"Vzz_1e21_V_per_m2": null}, "Pd2": {"Vzz_1e21_V_per_m2": -6.88, "asymmetry": 0.62, "isotope": "105Pd", "quadrupole_coupling_size_MHz": 110, "highest_NQR_line_MHz": 30.9}, "Al1": {"Vzz_1e21_V_per_m2": 1.19, "asymmetry": 0.21, "Vzz_axis": "along a", "isotope": "27Al", "quadrupole_coupling_size_MHz": 4.23, "highest_NQR_line_MHz": 1.26}, "Al2": {"Vzz_1e21_V_per_m2": 0.73, "asymmetry": 0.55, "Vzz_axis": "at 50° to its shortest bond (to Pd)", "isotope": "27Al", "quadrupole_coupling_size_MHz": 2.59, "highest_NQR_line_MHz": 0.737}, "Al3": {"Vzz_1e21_V_per_m2": -1.37, "asymmetry": 0.73, "Vzz_axis": "at 38° to its shortest bond (to Pd)", "isotope": "27Al", "quadrupole_coupling_size_MHz": 4.85, "highest_NQR_line_MHz": 1.34}}}, "structure": {"cell": {"a": 10.625, "b": 12.697, "c": 6}, "sites": [["Sr", "8j", 0.2301, 0.362, 0], ["Pd", "4a", 0, 0, 0.25], ["Pd", "8j", 0.1038, 0.6355, 0], ["Al", "4b", 0.5, 0, 0.25], ["Al", "8g", 0, 0.2209, 0.25], ["Al", "8j", 0.1537, 0.0979, 0]], "relaxed_in": "r²SCAN", "starting_structure": "a calculated one from the Alexandria database"}, "ground_state": {"method": "r²SCAN", "program": "our DFT code", "energy_above_hull_meV_per_atom": 61, "magnetic_order": "none"}, "notes_on_the_results": {"notes": ["In 10²¹ V/m², Vzz comes out as +1.1 (asymmetry 0.02) at Pd1. That isn't given as a value, since it changes much with the k-points.", "At Al2, a coarser mesh of k-points changes the gradient by 5%.", "By Löwdin's projections, Al1's p orbital along the axis of Vzz holds 0.66 electrons, and the two across it 0.69 each on average; Al2's p orbital along the axis of Vzz holds 0.68 electrons, and the two across it 0.75 each on average; Al3's p orbital along the axis of Vzz holds 0.76 electrons, and the two across it 0.71 each on average. These counts move charge from anions to cations, so they compare only between sites with like neighbours, and to about 0.03 electron. In our tests an imbalance of under 0.2 electron followed the gradient poorly.", "The gradient at Pd2 is what is left of large parts that cancel. In our repeats of gradients over 0.3 × 10²¹ V/m² that passed our other checks, our DFT code's and VASP's sizes differed by over a quarter at 3 of 36 sites of Pd and 12 of 55 of Pt.", "At Sr and Pd2, a coarser mesh of k-points may change the gradient by up to a quarter, or by 0.04 × 10²¹ V/m² where it is small."]}, "run_times": {"this_property": ["Our DFT code, r²SCAN single point with electric field gradients, 2 runs (20 atoms): 15 s (256 k-points) and 22 s (540 k-points) on 16 vCPUs (AMD EPYC).", "Our DFT code, r²SCAN single point (20 atoms, 256 k-points): 19 s on 16 vCPUs (AMD EPYC).", "Together these used 15 vCPU-minutes."]}}